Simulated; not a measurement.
{"material": "amorphous SiO₂/largely crystalline HfO₂ with an oxide layer of 50% Gd and 50% Sm, at 3.6×10¹⁴ cations/cm²", "family": "thinner and thicker dipole layers between amorphous silica and largely crystalline hafnia", "design": {"dopant": "Sm", "codopant": "Gd", "share": 50, "cations": 4}, "added_cations_1e14_per_cm2": {"Gd": 1.81, "Sm": 1.81}, "method": "Learned potentials made this structure. NEP89 quenched the two films, and PET-MAD relaxed them, and then, with every mass set to 25 u, melted the middle of the stack at 5000 K, held it at 3200 K for 4.5 ps, cooled it to 1400 K in 9 ps and then to 100 K, and relaxed it. r²SCAN in VASP at 420 eV (PAW, Γ point, dipole correction) then relaxed it for up to 12 steps, towards 0.12 eV/Å. Atoms tagged 0 stayed where the potentials put them, and those tagged 2 moved as one body. A threshold shift is the vacuum step of a blank, which is the same stack with a layer of HfO₂, less this stack's. The learned potential is poor for open 4f shells, so it melted Y in place of Gd, and only the DFT relaxation tells the two apart. There Gd is trivalent, with its 4f electrons held in the core, so their levels are left out of the gap. The learned potential is poor for open 4f shells, so it melted Y in place of Sm, and only the DFT relaxation tells the two apart. There Sm is trivalent, with its 4f electrons held in the core, so their levels are left out of the gap. Our DFT code has no PAW file of Eu, Gd or Yb with 4f in the core, so VASP calculated these cells. The undoped ones are our DFT code's. The blank's layer has as many cations as this one. What HSE06 adds to the blank is taken from a blank with eight. No cell was tested for whether bonds still join the silica to the hafnia.", "check_against_measurements": "At this dose the method failed its check. With La, Al and Y, mean shifts from the blank were 0.165 V off, where predicting no shift gives 0.166, though the three came out in the measured order. From the stack with no layer, which wasn't the check's zero, they were 0.05 V off. The measured values were interpolated or scaled from other doses, and the other elements and quantities are unchecked at this one. Measured with Gd alone, in other stacks: about −0.35 V from a cap of unknown dose, though +0.11 V without the gate's silicon overlayer (Caraveo-Frescas et al., Applied Physics Letters, 2012). No measured shift was compared for Sm.", "limits": "There is no silicon channel, gate metal or fixed charge, and the layer was put at the interface by hand. The potentials have no explicit long-range electrostatics. PET-MAD's energies favour large dipoles more than r²SCAN's do, so it probably exaggerates differences between layers. The slab's free faces can set its gap. The melt's height is fixed by an assumed volume for each oxide, which the added thickness mostly repeats.", "note": "This is one small glass. Its step scatters from glass to glass by 0.6 to 1.2 V, depending on the layer, so only the mean of many is a prediction. A state's shares are of its weight inside VASP's PAW spheres, and another division would give other shares.", "caution": "Some of these results are doubtful; see the notes after them.", "zero_of_the_shifts": "The blank only adds HfO₂ to HfO₂, which should shift nothing, yet its vacuum step lies 0.21 ± 0.05 V from that of the stack with no layer, for an unknown cause. So the zero of these shifts is unsure by about that much, and those from the blank were mostly more negative than the measured ones.", "threshold_shift_of_all_cells_V": {"mean": -0.301, "standard_error": 0.076, "cells": 128, "mean_from_the_stack_with_no_layer": -0.088}, "r2SCAN": {"vacuum_step_hafnia_less_silica_eV": -0.863, "slab_gap_eV": 4.346, "highest_filled_state_shares": {"O": 0.94, "Si": 0.0, "Hf": 0.05, "Gd": 0.0, "Sm": 0.01}, "lowest_empty_state_shares": {"O": 0.14, "Si": 0.0, "Hf": 0.85, "Gd": 0.0, "Sm": 0.0}, "threshold_shift_V": -0.6, "largest_force_left_eV_per_angstrom": 0.303, "dopants": {"Gd": {"effective_coordination_number": 4.85, "oxygen_bond_angstrom": 2.246, "share_of_its_oxygens_on_Si": 0.5, "share_of_its_oxygens_on_Hf": 0.6}, "Sm": {"effective_coordination_number": 4.9, "oxygen_bond_angstrom": 2.302, "share_of_its_oxygens_on_Si": 0.44, "share_of_its_oxygens_on_Hf": 0.56}}, "Si_O_Si_bridges": 43, "oxygens_on_one_Si": 9, "O_O_bonds": 0}, "structure_from_the_learned_potentials": {"cell_angstrom": [10.5, 10.5, 28.0], "elements": "O Si O Si O O Si Si O Si O Si O O O O Si O O O O Si Si O O O Si O O O O O Si O O O O Si O O O O Si O O Si Si Si O O O Si O O Si O O O O O O Si Si O O O O O Si Si Si Si O O O O O Hf O Hf O Hf O O O O Hf O O O Hf O O O Hf Hf O O O O O Hf O O O Hf O O O O O Hf Hf Hf Hf Hf Hf O O Hf O O O O Hf Hf O Hf O O Hf O Hf O O O O Hf Hf Hf O O O O O O O Gd Sm Gd O Sm O O", "tags": "1100011110000011101010000110011010101000100101000000110010011111111111001212111211112212122112111112212212221221121221222122121222221111221212111111111111", "positions_angstrom": [[2.367, 8.753, 15.318], [5.804, 9.744, 11.305], [5.775, 4.204, 5.697], [0.482, 7.724, 6.341], [7.397, 4.171, 7.707], [2.722, 3.873, 10.182], [3.517, 0.829, 11.88], [3.895, 8.268, 15.044], [8.446, 0.586, 12.471], [7.151, 4.893, 6.26], [1.87, 5.605, 8.576], [2.647, 4.184, 8.586], [4.549, 8.046, 6.598], [10.038, 4.964, 7.572], [7.124, 2.522, 9.781], [7.075, 5.058, 10.391], [6.247, 6.395, 10.028], [0.224, 9.252, 5.796], [7.602, 7.515, 9.906], [6.677, 8.81, 7.711], [5.156, 0.624, 11.931], [1.114, 0.074, 6.249], [10.056, 5.0, 5.941], [2.691, 8.866, 8.502], [0.391, 0.531, 7.617], [8.719, 6.67, 12.347], [3.628, 3.714, 11.523], [0.072, 7.45, 7.916], [1.223, 1.496, 5.468], [10.056, 6.284, 10.057], [3.56, 2.732, 16.816], [8.544, 4.627, 5.436], [3.101, 9.375, 9.976], [0.797, 4.043, 5.46], [3.159, 2.357, 12.277], [3.434, 2.932, 5.752], [6.88, 10.081, 10.1], [5.918, 7.465, 7.23], [4.088, 4.281, 7.851], [10.306, 6.548, 5.458], [3.885, 7.31, 13.704], [8.363, 1.619, 7.802], [0.286, 5.98, 8.597], [7.354, 3.261, 12.344], [2.669, 10.062, 6.302], [6.686, 3.545, 10.922], [9.507, 0.617, 8.424], [7.537, 9.067, 9.057], [5.611, 6.534, 8.522], [2.092, 7.518, 6.289], [8.942, 9.605, 8.529], [4.738, 3.371, 6.655], [6.458, 8.845, 12.425], [9.699, 0.918, 10.026], [7.131, 2.637, 8.192], [1.788, 3.089, 7.714], [5.098, 3.483, 10.947], [5.706, 2.26, 7.425], [6.842, 6.506, 6.292], [6.106, 6.067, 13.669], [3.043, 0.486, 10.331], [9.536, 0.05, 11.433], [4.738, 6.245, 12.804], [5.193, 6.587, 11.234], [3.727, 4.961, 12.569], [4.633, 8.997, 10.394], [2.87, 10.19, 12.848], [0.503, 0.066, 12.117], [1.534, 9.332, 12.328], [9.126, 7.317, 10.953], [1.808, 2.898, 6.076], [3.081, 8.616, 6.936], [0.227, 0.178, 16.956], [2.027, 8.956, 22.56], [1.986, 2.652, 18.795], [5.527, 8.954, 22.555], [6.018, 3.061, 15.138], [0.276, 6.755, 18.44], [8.943, 7.878, 18.583], [3.778, 2.556, 22.122], [5.653, 2.584, 18.24], [3.74, 1.451, 18.394], [7.191, 8.009, 16.74], [2.04, 5.393, 18.918], [3.78, 4.026, 20.731], [7.279, 4.025, 20.74], [5.394, 3.927, 16.757], [2.036, 6.513, 22.504], [5.55, 7.891, 18.688], [0.277, 4.029, 20.743], [7.276, 2.552, 22.126], [0.556, 5.558, 16.76], [7.246, 0.146, 16.835], [9.026, 6.512, 22.511], [3.887, 6.646, 18.379], [0.173, 1.622, 18.352], [2.178, 7.89, 18.472], [8.761, 3.296, 14.911], [0.239, 8.189, 16.947], [2.031, 3.705, 22.551], [7.281, 1.3, 20.54], [5.57, 9.296, 17.223], [3.785, 6.554, 20.545], [0.27, 1.303, 20.545], [5.262, 9.204, 15.008], [5.53, 5.143, 21.028], [0.275, 9.274, 20.746], [7.28, 6.552, 20.549], [0.403, 3.032, 16.828], [3.776, 9.274, 20.739], [9.025, 3.703, 22.559], [9.231, 4.332, 16.617], [2.071, 4.054, 17.352], [3.778, 7.805, 22.132], [1.901, 9.459, 17.228], [0.277, 7.808, 22.139], [9.027, 5.144, 21.035], [1.984, 0.188, 18.895], [5.528, 1.26, 22.492], [7.277, 7.804, 22.136], [3.776, 1.299, 20.54], [9.005, 0.177, 18.881], [7.279, 9.272, 20.741], [5.529, 6.51, 22.505], [8.962, 9.315, 17.109], [0.276, 2.556, 22.13], [9.034, 8.96, 15.079], [5.528, 10.388, 21.022], [0.279, 6.555, 20.554], [9.025, 8.955, 22.564], [2.026, 10.391, 21.028], [5.525, 3.702, 22.552], [7.259, 6.58, 18.352], [0.916, 8.115, 13.112], [5.545, 0.124, 18.897], [9.145, 5.376, 18.728], [2.025, 1.264, 22.496], [9.026, 10.392, 21.029], [7.289, 1.407, 18.458], [2.03, 5.145, 21.029], [7.202, 5.013, 16.953], [9.023, 1.261, 22.503], [9.013, 5.983, 15.171], [5.507, 5.369, 18.887], [9.385, 8.902, 11.025], [2.01, 8.658, 10.908], [4.25, 7.694, 16.566], [0.159, 7.428, 14.91], [7.996, 4.972, 13.602], [7.174, 8.121, 14.306], [3.762, 10.387, 17.08], [7.472, 1.782, 14.055], [8.771, 2.66, 18.004], [3.754, 5.227, 16.869]]}, "structure_after_r2SCAN": {"cell_angstrom": [10.5, 10.5, 28.0], "elements": "O Si O Si O O Si Si O Si O Si O O O O Si O O O O Si Si O O O Si O O O O O Si O O O O Si O O O O Si O O Si Si Si O O O Si O O Si O O O O O O Si Si O O O O O Si Si Si Si O O O O O Hf O Hf O Hf O O O O Hf O O O Hf O O O Hf Hf O O O O O Hf O O O Hf O O O O O Hf Hf Hf Hf Hf Hf O O Hf O O O O Hf Hf O Hf O O Hf O Hf O O O O Hf Hf Hf O O O O O O O Gd Sm Gd O Sm O O", "tags": "1100011110000011101010000110011010101000100101000000110010011111111111001212111211112212122112111112212212221221121221222122121222221111221212111111111111", "positions_angstrom": [[2.525, 8.84, 15.069], [5.801, 9.806, 11.194], [5.775, 4.204, 5.697], [0.482, 7.724, 6.341], [7.397, 4.171, 7.707], [2.78, 3.852, 10.163], [3.526, 0.872, 11.841], [4.05, 8.372, 14.783], [8.434, 0.383, 12.46], [7.151, 4.893, 6.26], [1.87, 5.605, 8.576], [2.647, 4.184, 8.586], [4.549, 8.046, 6.598], [10.038, 4.964, 7.572], [7.057, 2.51, 9.766], [7.113, 5.048, 10.381], [6.276, 6.371, 9.998], [0.224, 9.252, 5.796], [7.602, 7.514, 9.882], [6.677, 8.81, 7.711], [5.167, 0.661, 11.877], [1.114, 0.074, 6.249], [10.056, 5.0, 5.941], [2.691, 8.866, 8.502], [0.391, 0.531, 7.617], [8.605, 6.705, 12.362], [3.639, 3.742, 11.536], [0.072, 7.45, 7.916], [1.223, 1.496, 5.468], [10.04, 6.254, 10.056], [3.82, 2.692, 16.579], [8.544, 4.627, 5.436], [3.118, 9.444, 9.926], [0.797, 4.043, 5.46], [3.158, 2.382, 12.285], [3.434, 2.932, 5.752], [6.901, 10.155, 10.032], [5.918, 7.465, 7.23], [4.088, 4.281, 7.851], [10.306, 6.548, 5.458], [3.88, 7.468, 13.434], [8.363, 1.619, 7.802], [0.286, 5.98, 8.597], [7.528, 3.147, 12.284], [2.669, 10.062, 6.302], [6.753, 3.535, 10.95], [9.507, 0.617, 8.424], [7.537, 9.067, 9.057], [5.611, 6.534, 8.522], [2.092, 7.518, 6.289], [8.942, 9.605, 8.529], [4.738, 3.371, 6.655], [6.432, 8.817, 12.233], [9.709, 0.902, 10.031], [7.131, 2.637, 8.192], [1.788, 3.089, 7.714], [5.164, 3.548, 11.116], [5.706, 2.26, 7.425], [6.842, 6.506, 6.292], [6.008, 6.128, 13.606], [3.055, 0.556, 10.285], [9.564, -0.019, 11.404], [4.693, 6.288, 12.681], [5.156, 6.572, 11.127], [3.622, 5.034, 12.532], [4.655, 9.068, 10.273], [2.897, 10.208, 12.785], [0.515, 0.039, 12.111], [1.574, 9.322, 12.274], [9.111, 7.277, 10.963], [1.808, 2.898, 6.076], [3.081, 8.616, 6.936], [0.441, 0.09, 16.67], [2.259, 8.836, 22.229], [2.236, 2.551, 18.517], [5.759, 8.834, 22.225], [6.092, 3.249, 14.846], [0.521, 6.658, 18.162], [9.156, 7.744, 18.256], [4.01, 2.437, 21.792], [5.919, 2.475, 17.934], [3.987, 1.377, 18.106], [7.396, 7.97, 16.454], [2.286, 5.299, 18.638], [4.012, 3.906, 20.401], [7.512, 3.905, 20.41], [5.56, 3.944, 16.6], [2.268, 6.393, 22.174], [5.764, 7.786, 18.368], [0.509, 3.909, 20.413], [7.509, 2.432, 21.796], [0.86, 5.458, 16.542], [7.481, 0.142, 16.432], [9.259, 6.392, 22.181], [4.086, 6.601, 18.083], [0.426, 1.51, 18.083], [2.401, 7.803, 18.197], [8.775, 2.961, 15.03], [0.475, 8.103, 16.715], [2.263, 3.585, 22.221], [7.514, 1.18, 20.21], [5.792, 9.229, 16.92], [4.018, 6.434, 20.215], [0.502, 1.183, 20.215], [5.444, 9.268, 14.763], [5.762, 5.024, 20.698], [0.507, 9.155, 20.416], [7.512, 6.433, 20.219], [0.654, 2.924, 16.585], [4.008, 9.154, 20.409], [9.258, 3.584, 22.229], [9.508, 4.185, 16.493], [2.307, 3.965, 17.093], [4.011, 7.686, 21.802], [2.099, 9.391, 16.966], [0.509, 7.688, 21.809], [9.26, 5.024, 20.705], [2.2, 0.11, 18.601], [5.761, 1.14, 22.161], [7.51, 7.685, 21.806], [4.008, 1.18, 20.21], [9.205, 0.028, 18.56], [7.512, 9.152, 20.411], [5.761, 6.39, 22.175], [9.204, 9.2, 16.802], [0.508, 2.436, 21.799], [9.303, 8.771, 14.84], [5.76, 10.268, 20.692], [0.512, 6.435, 20.224], [9.258, 8.836, 22.233], [2.258, 10.272, 20.698], [5.757, 3.582, 22.222], [7.472, 6.521, 18.032], [0.974, 8.022, 12.922], [5.827, 0.015, 18.574], [9.371, 5.262, 18.418], [2.258, 1.144, 22.166], [9.258, 10.272, 20.699], [7.55, 1.309, 18.157], [2.263, 5.025, 20.699], [7.4, 4.981, 16.611], [9.256, 1.142, 22.172], [9.354, 5.656, 15.019], [5.713, 5.252, 18.537], [9.418, 8.857, 10.966], [2.042, 8.714, 10.839], [4.411, 7.701, 16.271], [0.407, 7.159, 14.716], [7.732, 4.714, 13.885], [7.41, 8.072, 13.947], [3.981, 10.333, 16.829], [7.434, 1.475, 14.121], [9.069, 2.558, 17.908], [3.937, 5.204, 16.588]]}, "notes_on_the_results": {"known_limit": "Where our DFT code holds a lanthanide's 4f shell in the core, it uses pslibrary's PAW files with an added f projector. That projector was set by agreement with VASP, so a repeat in VASP isn't wholly independent. "}, "run_times": ["melt and quench of 2 cells with the learned potential PET-MAD, 64 runs (154 atoms): 2,703 to 4,880 s each on 4 vCPUs (AMD EPYC).", "r²SCAN relaxation in VASP, 128 runs (154 atoms): 825 to 3,685 s each on 16 vCPUs (AMD EPYC, Intel Xeon).", "HSE06 single point in VASP, 4 runs (154 atoms): 1,452 to 1,565 s each on 16 vCPUs (AMD EPYC)."]}